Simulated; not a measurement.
{"formula": "PbVO3Cl", "space_group": "Pnma", "property": "relaxed structure and ground state", "method": {"name": "AM05", "program": "VASP 6.6.1", "in_general": "The crystal is relaxed with density functional theory in VASP, a plane-wave PAW code, using AM05, a GGA functional, with spin. DFT starts from a learned potential's guess (PET-MAD or PET-OMat) where that lies near the starting structure, and from the starting structure too where the guess goes far. A few collinear magnetic orders are tried wherever a moment survives, and the relaxation keeps the starting symmetry unless such an order lowers it. All this is at 0 K, for perfectly ordered crystals, without zero-point energy, spin–orbit coupling, a Hubbard U or long-range dispersion forces. VASP gives the energies, forces and stresses, and our own optimiser moves the atoms and the cell, with the stress corrected for the finite cutoff.", "caveats": ["Spin–orbit coupling, which is left out, may narrow this gap. In our tests on 186 insulators with lead, pooled over methods from PBE and r²SCAN to hybrids and G₀W₀, it took 0.3 eV off the gap in the median, and up to 1.4."]}, "structure": {"cell": {"a": 10.419, "b": 5.276, "c": 7.249}, "sites": [["Pb", "4c", 0.1563, 0.25, 0.1133], ["V", "4c", 0.0253, 0.25, 0.5695], ["O", "4c", 0.133, 0.25, 0.7284], ["O", "8d", 0.0831, 0.0096, 0.3859], ["Cl", "4c", 0.3946, 0.25, 0.4495]], "relaxed_in": "AM05", "starting_structure": "a measured one from the Crystallography Open Database", "before_relaxation": {"space_group": "Pnma", "cell": {"a": 10.022, "b": 5.287, "c": 7.171}, "sites": [["Pb", "4c", 0.1701, 0.25, 0.1154], ["V", "4c", 0.0274, 0.25, 0.5681], ["O", "4c", 0.1401, 0.25, 0.7284], ["O", "8d", 0.0892, 0.0084, 0.3867], ["Cl", "4c", 0.3951, 0.25, 0.447]]}}, "values": {"volume_Å3_per_atom": 16.6, "density_g_per_cm3": 5.69, "band_gap_eV": 2.18, "least_direct_gap_eV": 2.31, "magnetic_order": "none"}, "measured": ["Measured at 153 K: a = 10.022 Å, b = 5.287 Å and c = 7.171 Å (Sahin and Emirdag-Eanes, Zeitschrift für Kristallographie - New Crystal Structures 222, 159, 2007; COD 8102966). The relaxed volume is 4.9% larger. In the measured cell, the relaxed fractional coordinates put every atom within 0.14 Å of its measured place."], "notes_on_the_results": {"notes": ["Relaxed PbVO₃Cl: space group Pnma, 24 atoms in the primitive cell, 16.60 Å³ per atom, 5.69 g/cm³", "Neighbours: Pb has 3 O (2 at 2.47 and 1 at 2.80 Å) and 3 Cl (1 at 2.76 and 2 at 2.94 Å) [1 more Cl at 3.48 Å]. V has 5 O (1 at 1.61, 2 at 1.80 and 2 at 1.94 Å) [VO₅ square pyramid]. O1 has 1 V at 1.61 Å and 1 Pb at 2.80 Å (V–O–Pb 141°). O2 has 2 V at 1.80 and 1.94 Å (100° apart) and 1 Pb at 2.47 Å. Cl has 3 Pb (1 at 2.76 and 2 at 2.94 Å). The shortest V–V distance is 2.87 Å and Pb–V 3.58 Å.", "The strongest bonds, judged by their lengths, form layers, and the shortest contact between those is O–Cl at 3.39 Å.", "DFT ends in this structure both from the starting structure and from a learned potential's guess.", "Elemental O couldn't be calculated in AM05, so there is no formation energy.", "Elemental Cl couldn't be calculated in AM05, so there is no formation energy.", "Magnetism: no moments survive from a start with parallel spins.", "Band gap (AM05): 2.18 eV, indirect, from the zone-boundary point k = (0, 0.5, 0.5) to the zone-boundary point k = (0.5, 0, 0.5). The least direct gap is 2.31 eV, at Γ. Spin–orbit coupling, which is left out, may narrow this gap. In our tests on 186 insulators with lead, pooled over methods from PBE and r²SCAN to hybrids and G₀W₀, it took 0.3 eV off the gap in the median, and up to 1.4. Here k is in the reciprocal axes of the conventional cell."]}, "run_times": {"this_calculation": ["The learned potential PET-OMat, first guess at the structure, which DFT may not use (24 atoms): 11 s on 4 vCPUs (AMD EPYC).", "VASP, AM05 single point, 2 runs (24 atoms, spin-polarised, light settings): 3.0 min (18 k-points) and 3.1 min (12 k-points) on 32 vCPUs.", "The learned potential PET-OMat, finite-difference Hessian to precondition DFT's relaxation, 3 runs (24 atoms): 10 to 11 s each on 4 vCPUs (AMD EPYC), summing to 31 s.", "VASP, AM05 relaxation, 3 runs (24 atoms): from 7.5 min (48 k-points, 3 steps) to 13 min (12 k-points, 7 steps) on 32 vCPUs (AMD EPYC), summing to 29 min.", "VASP, AM05 single point with band energies (24 atoms, 36 k-points, bands at 108 k-points): 9.8 min on 32 vCPUs (AMD EPYC).", "Together these used 24 vCPU-hours."]}}